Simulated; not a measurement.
{"formula": "Ni5AgZn6", "space_group": "Cmmm", "property": "electric field gradients and quadrupole couplings", "method": {"name": "r²SCAN", "program": "our DFT code", "known_error": "In our tests on 74 crystals, 83 quadrupole couplings of various elements lay typically 10% from the measured ones, and within 25% four times in five, though small ones can be far off."}, "notes": ["The gradients are for atoms at rest. Vzz is the tensor's principal value of largest size. A coupling is the size of eQVzz/h, for the isotope's tabulated quadrupole moment Q (Stone, IAEA, INDC(NDS)-0833, 2021). A site's number counts its element's sites in the structure's order."], "caution": "Some of these results are doubtful; see the notes after them.", "values": {"sites": {"Ni1": {"Vzz_1e21_V_per_m2": 1.99, "asymmetry": 0.13, "isotope": "61Ni", "quadrupole_coupling_size_MHz": 7.81, "highest_NQR_line_MHz": 3.92}, "Ni2": {"Vzz_1e21_V_per_m2": 1.77, "asymmetry": 0.08, "isotope": "61Ni", "quadrupole_coupling_size_MHz": 6.93, "highest_NQR_line_MHz": 3.47}, "Ni3": {"Vzz_1e21_V_per_m2": 2.34, "asymmetry": 0.02, "isotope": "61Ni", "quadrupole_coupling_size_MHz": 9.16, "highest_NQR_line_MHz": 4.58}, "Ag": {"Vzz_1e21_V_per_m2": 6.05, "asymmetry": 0.03}, "Zn1": {"Vzz_1e21_V_per_m2": -1.5, "asymmetry": 0.56, "Vzz_axis": "along c", "isotope": "67Zn", "quadrupole_coupling_size_MHz": 4.42, "highest_NQR_line_MHz": 1.26}, "Zn2": {"Vzz_1e21_V_per_m2": -1.89, "asymmetry": 0.37, "Vzz_axis": "at 63° to its shortest bond (to Ni)", "isotope": "67Zn", "quadrupole_coupling_size_MHz": 5.56, "highest_NQR_line_MHz": 1.63}}}, "structure": {"cell": {"a": 3.799, "b": 11.429, "c": 6.749}, "sites": [["Ni", "2a", 0, 0, 0], ["Ni", "4i", 0, 0.3342, 0], ["Ni", "4j", 0, 0.3284, 0.5], ["Ag", "2d", 0, 0, 0.5], ["Zn", "4l", 0, 0.5, 0.2337], ["Zn", "8n", 0, 0.1711, 0.2409]], "relaxed_in": "r²SCAN", "starting_structure": "a calculated one from the Alexandria database"}, "ground_state": {"method": "r²SCAN", "program": "our DFT code", "energy_above_hull_meV_per_atom": 38, "magnetic_order": "none"}, "notes_on_the_results": {"notes": ["The gradient at Ni1, Ni2 and Ni3 is less sure than the known error says. In our repeats of gradients over 0.3 × 10²¹ V/m² that passed our other checks, our DFT code's and VASP's sizes differed by over a quarter at 17 of 48 sites of Ni and 12 of 44 of Ir, against 4% of all others.", "At Ni1, Ni2, Ni3 and Ag, a coarser mesh of k-points may change the gradient by up to a quarter, or by 0.04 × 10²¹ V/m² where it is small."]}, "run_times": {"this_property": ["Our DFT code, r²SCAN single point with electric field gradients (12 atoms, 1,344 k-points): 32 s on 16 vCPUs (AMD EPYC).", "Our DFT code, r²SCAN single point with electric field gradients (12 atoms, 540 k-points): 66 s on 4 vCPUs (AMD EPYC).", "Together these used 13 vCPU-minutes."]}}